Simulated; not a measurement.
{"formula": "Ti6CuBi2", "space_group": "P-62m", "property": "relaxed structure and formation energy", "method": {"name": "r²SCAN", "program": "dft", "known_error": "On compounds other than oxides and halides in our tests, it missed measured formation enthalpies by 0.06 eV per atom and volumes by 1.6% on average. Its competing phases and elements may have used any of our builds. Put on one zero, their energies agreed within 0.13 meV per atom in nine of ten, but about one magnetic run in fifty ended in another state."}, "notes": ["A learned potential took the relaxation's first steps, and DFT finished it. No distortion of lower symmetry was looked for, except any that an order of spins or orbitals brings, so the crystal may be unstable against one.", "The values with spin–orbit coupling rest on a further run, with no atom moved and the spins started along c. All the others leave it out. In our tests on four compounds of Pb, formation energies lay 0.12 eV per atom below measured enthalpies on average without the coupling, and 0.03 below with it.", "The hull is built from a list of measured and predicted phases of these elements, in the same method. Most of those were relaxed by a learned potential and then loosely by DFT, which in a few left the potential's cell as it was.", "In our tests the cohesive energies of 22 transition metals missed by 0.4 eV per atom on average, and a compound carries its elements' errors in proportion.", "Without spin–orbit coupling, which lowers free atoms of Tl, Pb, Bi and Po, the cohesive energy is too high.", "The states at the Fermi level are averaged over about 0.1 eV.", "A label such as Ti1 counts that element's sites, in the structure's order.", "The formation energy is relative to ω-Ti (lower in r²SCAN than its usual form), fcc Cu and rhombohedral Bi.", "Our list of phases has no other structure of this formula, so none was compared.", "r²SCAN can give a metal moments that are too large, or that the real one lacks, and can choose the wrong order."], "caution": "Some of these results are doubtful; see the notes after them.", "values": {"formation_energy_eV_per_atom": -0.165, "energy_above_hull_meV_per_atom": 39, "cohesive_energy_eV_per_atom": 4.23, "band_gap_eV": 0.0, "states_at_fermi_level_per_eV_per_atom": 0.69, "unenhanced_sommerfeld_coefficient_mJ_per_K2_per_mol_of_atoms": 1.62, "density_g_per_cm3": 7.61, "volume_Å3_per_atom": 18.64, "magnetic_order": "antiferromagnetic", "kind_of_order_is_decided_in_this_method": true, "net_moment_μB_per_formula_unit": 0.0, "formation_energy_with_spin_orbit_eV_per_atom": -0.143, "band_gap_with_spin_orbit_eV": 0.0, "states_at_fermi_level_with_spin_orbit_per_eV_per_atom": 0.69, "dimensions_of_bonding": 3, "is_polar": false, "nearest_neighbours_Å": {"Ti–Cu": 2.48, "Ti–Bi": 2.88}, "neighbours": {"Ti1": "1 Cu at 2.78 Å, 4 Bi at 2.91 Å and 6 Ti (4 at 3.03 and 2 at 3.36 Å)", "Ti2": "2 Cu at 2.48 Å (94° apart), 2 Bi at 2.88 Å and 8 Ti (2 at 2.92, 4 at 3.03 and 2 at 3.36 Å)", "Cu": "9 Ti (6 at 2.48 and 3 at 2.78 Å) [tricapped trigonal prism]", "Bi": "9 Ti (3 at 2.88 and 6 at 2.91 Å)"}, "shortest_distances_of_other_pairs_Å": {"Cu–Cu": 3.63, "Bi–Bi": 3.63}, "lowest_mixture_of_other_formulas": [{"formula": "Ti2Bi", "space_group": "I4/mmm", "share_of_atoms": 0.667, "formation_energy_eV_per_atom": -0.248, "structure_is_from": "the Materials Project"}, {"formula": "Ti2Cu", "space_group": "I4/mmm", "share_of_atoms": 0.333, "formation_energy_eV_per_atom": -0.117, "structure_is_from": "the Materials Project"}], "energy_above_that_mixture_meV_per_atom": 39}, "structure": {"cell": {"a": 7.303, "c": 3.633}, "sites": [["Ti", "3f", 0.3813, 0, 0], ["Ti", "3g", 0.769, 0, 0.5], ["Cu", "1a", 0, 0, 0], ["Bi", "2d", "1/3", "2/3", 0.5]], "relaxed_in": "r²SCAN", "before_relaxation": {"source": "a calculated one from the Alexandria database", "space_group": "P-62m", "cell": {"a": 7.349, "c": 3.626}, "sites": [["Ti", "3f", 0.3802, 0, 0], ["Ti", "3g", 0.7677, 0, 0.5], ["Cu", "1a", 0, 0, 0], ["Bi", "2d", "1/3", "2/3", 0.5]]}}, "notes_on_the_results": {"notes": ["The relaxed crystal is itself among the listed phases, one built by analogy with a form of Zr₆CuBi₂.", "In its magnetic order, a distortion strains the crystal by up to 0.3% and shifts atoms by up to 0.01 Å, which is averaged out in the structure that is given."]}, "run_times": {"relaxation_and_ground_state": ["The learned potential PET-MAD, first guess at the structure, which DFT may not use (9 atoms): 10 s on 4 vCPUs (AMD EPYC).", "r²SCAN single point, 8 runs: from 13 s (9 atoms, 250 k-points, light settings) to 83 s (18 atoms, 5×5×5 k-mesh, spin-polarised, light settings) on 4 vCPUs (AMD EPYC), summing to 5.6 min.", "r²SCAN single point, 5 runs (18 atoms, spin-polarised): from 29 s (180 k-points, light settings) to 4.1 min (384 k-points) on 16 vCPUs, summing to 6.5 min.", "r²SCAN relaxation, 2 runs (spin-polarised): 31 s (9 atoms, 250 k-points, 6 steps) and 45 s (18 atoms, 5×5×5 k-mesh, 5 steps) on 16 vCPUs (AMD EPYC).", "r²SCAN single point with band energies (18 atoms, 384 k-points, bands at 153 k-points, spin-polarised): 5.0 min on 16 vCPUs (AMD EPYC).", "r²SCAN single point with density of states (18 atoms, 4×4×4 k-mesh, 8×8×8 k-mesh for the density of states, spin-polarised): 51 s on 16 vCPUs (AMD EPYC).", "r²SCAN+SOC single point with density of states (18 atoms, 4×4×4 k-mesh, 8×8×8 k-mesh for the density of states): 2.0 min on 16 vCPUs (AMD EPYC).", "Together these used 4.6 vCPU-hours."]}}